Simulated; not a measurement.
{"formula": "As2SeS2", "space_group": "P2_1/c", "property": "point defect", "of": {"defect": "S vacancy", "site": ["S", "4e", 0.3688, 0.6313, 0.3831]}, "method": {"name": "DD-RSH-CAM supercell at one k-point, with the atoms held where r²SCAN+rVV10 left them after a search in PBEsol, and corrected for its size", "program": "VASP 6.6.1, with our DFT code for the band gap and the permittivities, and pydefect 0.10.1 for the correction", "known_error": "Seven anion vacancies' levels were 0.2 eV from measured ones on average."}, "notes": ["The remaining notes are on the crystal's structure and ground state.", "The gap in r²SCAN+rVV10 is typically 20 to 30% too narrow, by our tests."], "caution": "Some of these results are doubtful; see the notes after them.", "values": {"host_band_gap_eV": 1.96, "stable_charges": [2, 0], "further_charges_may_be_stable": true, "transition_levels": [{"charges": "+2/0", "above_valence_band_eV": 0.58, "below_conduction_band_eV": 1.37}]}, "structure": {"cell": {"a": 4.483, "b": 9.459, "c": 11.922, "beta": 107.48}, "sites": [["As", "4e", 0.053, 0.1288, 0.2786], ["As", "4e", 0.288, 0.673, 0.9832], ["Se", "4e", 0.1803, 0.0825, 0.6633], ["S", "4e", 0.0603, 0.7044, 0.5987], ["S", "4e", 0.3688, 0.6313, 0.3831]], "relaxed_in": "r²SCAN+rVV10", "starting_structure": "a calculated one from the Materials Project"}, "ground_state": {"method": "r²SCAN+rVV10", "program": "our DFT code", "energy_above_hull_meV_per_atom": 20, "magnetic_order": "none"}, "notes_on_the_results": {"notes": ["Charges from +2 to 0 were calculated, in a supercell of 60 atoms whose images lie 9.5 Å apart. There, at one mean-value k-point, away from Γ, VASP relaxed eight defect structures with PBEsol, and then, with r²SCAN+rVV10, the best at each charge that the defect held. A relaxation stops, often at its first step in the second functional, once it is predicted to gain under 4 meV more in the first or 8 meV in the second, and that gain is counted. One that runs out of steps may have up to 50 meV left. The size correction (after Kumagai and Oba) uses a static permittivity of 7.8 to 15.4 by axis. Of two sites it is on the one that is lowest at a charge of +2, by 0.05 eV in PBEsol. Its other charges were started only there, and on another site its levels may differ.", "VASP then ran DD-RSH-CAM on three of the defect's structures and on the perfect cell, with the atoms held. Those are the states that were stable in r²SCAN or might become so, and the hybrid hasn't tested any other charge. The valence-band top is the perfect cell's highest level, moved by r²SCAN's step from its k-point to the true top, and the gap of 2.0 eV is DD-RSH-CAM's by our DFT code. DD-RSH-CAM's share of exact exchange falls from 100% at short range to 12% at long range, which is the inverse of the crystal's electronic permittivity, and is half way between at 0.4 Å.", "As the Fermi level rises through the gap, the defect's charge seems to go from +2 to 0. (+2/0) lies 0.58 eV above the valence-band top and 1.37 eV below the conduction-band bottom. It takes more than one electron at once, but there the charge +1 lies 0.01 eV higher, so near that a negative U isn't shown. No negative state was found to be stable in the gap.", "Counting from the valence-band top, the study from r²SCAN+rVV10's energies, in HSE06's gap of 1.8 eV, has (+2/0) at 0.44 eV. That puts (+2/0) 1.36 eV below HSE06's conduction-band bottom.", "At a charge of +2, its 2 nearest As (at first 2.26 to 2.29 Å away) move by 0.5 to 0.8 Å outwards. At a charge of 0, its 2 nearest As (at first 2.26 to 2.29 Å away) move by up to 0.7 Å inwards.", "No run was made at a negative charge, since the search stops where PBEsol shows no level of the defect's own for more electrons, so such a state isn't ruled out.", "The study in r²SCAN has these doubts, which the hybrid hasn't tested. A separate search, for the crystal's doping limits, found this defect lower, with a formation energy at the valence-band top of 4.02 eV at a charge of −2, though perhaps on another site. So a stable charge or a level may be missing or wrong here.", "The remaining notes are on the crystal's structure and ground state.", "The crystal's relaxation moved far from the starting structure.", "The crystal lies 20 meV per atom above another structure of this formula, one from our own calculations in space group P2_1/c too but with its atoms arranged differently."]}, "run_times": {"this_property": ["Our DFT code, r²SCAN DFPT permittivity and Born charges with their ground state (20 atoms, 48 k-points, further k-points of its own for the field's response): 2.2 min on 16 vCPUs (AMD EPYC).", "Our DFT code, RPA@r²SCAN dielectric matrix at one q-point with its ground state (20 atoms, 2 k-points, 2,011 empty bands, 150 eV screening cutoff): 1.9 min on 16 vCPUs (AMD EPYC).", "Our DFT code, DD-RSH-CAM single point (20 atoms, 45 k-points): 5.2 min on 32 vCPUs (AMD EPYC).", "Our DFT code, DD-RSH-CAM's screened stand-in single point with band energies (20 atoms, 45 k-points, bands at 2 k-points): 4.5 min on 32 vCPUs (AMD EPYC).", "Our DFT code, r²SCAN single point (20 atoms, 20 k-points): 13 s on 4 vCPUs (AMD EPYC).", "Our DFT code, r²SCAN single point (20 atoms, 84 k-points): 14 s on 16 vCPUs (AMD EPYC).", "Our DFT code, r²SCAN single point with band energies, 2 runs (20 atoms, 20 k-points): 9 s (bands at 19 k-points) and 15 s (bands at 63 k-points) on 16 vCPUs (AMD EPYC).", "Our DFT code, HSE06 single point with band energies (20 atoms, 45 k-points, bands at 2 k-points): 3.9 min on 32 vCPUs (AMD EPYC).", "Our DFT code, r²SCAN single point with band energies (20 atoms, 48 k-points, bands at 4 k-points): 9 s on 16 vCPUs (AMD EPYC).", "Our DFT code, r²SCAN DFPT Γ-point phonons, permittivity and Born charges with their ground state (20 atoms, 48 k-points, further k-points of its own for the field's response): 2.5 min on 16 vCPUs (AMD EPYC).", "pydefect, finite-size charge corrections, 9 runs: 2 to 4 s each on 4 vCPUs (AMD EPYC), summing to 26 s.", "Its runs, timed or not, include those on the perfect crystal, and the semilocal search for the defect's structures."]}}